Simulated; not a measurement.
{"formula": "BN", "crystal": "cubic BN", "space_group": "F-43m", "property": "how much a point defect lowers the lattice thermal conductivity", "of": {"defect": "Fe between the atoms", "charge": -1, "unpaired_electrons": 1, "masses_amu": {"Fe": 55.8}, "1e20_per_cm3_as_percent_of_the_atoms": 0.059}, "series": ["Defects between the atoms in cubic BN, at a charge of −1, as scatterers of heat", "Fe between the atoms in cubic BN, at each charge, as a scatterer of heat", "Fe between the atoms in different crystals, at a charge of −1, as a scatterer of heat"], "method": {"programs": "VASP 6.6.1 for the forces, phono3py 4.13 for three-phonon scattering and the Boltzmann equation, FourPhonon 1.3 for four-phonon scattering, and our own scripts for the sum over the three lowest branches, isotope scattering (by Tamura's formula), relaxations, force constants and T-matrix", "steps": ["The defect's spin and starting structure were taken from a separate search of ours in VASP, among several structures. By that search's energies in r²SCAN, set against HSE06's band edges, this is its stable charge for Fermi levels from 4.65 to 5.79 eV above the valence-band top, in a gap of 5.79 eV.", "It was relaxed in r²SCAN in supercells of 64 and 216 sites, and from r²SCAN's structure in HSE06 and in PBEsol in 64, each at that method's own lattice constants, in a uniform background charge, with its spin held. Since one k-point can distort a defect in the small supercell, r²SCAN relaxed it there with 4 symmetric ones, and the force that one alone then leaves was taken out of the other two methods' relaxations. Its distances and stretching constants are given for the large supercell in r²SCAN, and for the small one in the other two. ", "In each of those, force constants were calculated for the guest and its first neighbours, and for any far-moved or spin-bearing atoms and their neighbours, by moves of ±0.02 Å, with symmetry used for equivalent atoms. HSE06 and PBEsol take the change from the small supercell to the large one from r²SCAN. Further out, to about 7 Å, the change in the force constants comes from the defect's strain and the pure crystal's third-order constants.", "Each phonon's rate of scattering is the T-matrix's, which holds to all orders for one defect in an endless crystal (after Mingo and others, 2010). It's averaged over the defect's orientations, multiplied by the concentration, and added to the phonon's other rates. A rate that is given for a frequency is a weighted mean over the phonons within about 12% of it, each scaled to it as the fourth power (or within about 20% and as the square, for the pure crystal's). So near a sharp resonance it can be far from the rate at that very frequency. Mass and bonds interfere, so their separate parts don't add up to the whole. A resonance here is a frequency at which one scattering channel's phase shift rises through an odd multiple of π/2, where that channel scatters as strongly as it can. It may be sharp or very broad, and is counted only if the shift goes on by at least 0.1π before it falls back. The shifts are found with the crystal's spectrum smoothed over about 0.2% of its highest frequency, so a resonance that needs a sharper feature of that spectrum, such as a flat band's edge, isn't counted. In 200 tests on coarser grids of frequencies and wavevectors, 96% gave the same result within 3%. In the others the lowest resonance moved by up to 60%, or was found on only one grid.", "The pure crystal was relaxed in each method, at 0 K and with no thermal expansion. HSE06's was relaxed in r²SCAN with the hybrid's change in the forces and stress added, as found in a supercell of 64 atoms.", "Its harmonic force constants come from moving each atom by ±0.02 Å, in r²SCAN in a supercell of 216 atoms. HSE06's and PBEsol's are those, plus the method's own difference from r²SCAN in 64 atoms. Each supercell has one k-point, away from Γ, and a cutoff of 420 eV. The dipoles' long-range part has VASP's Born charges in PBEsol, and the electronic permittivity in r²SCAN from our DFT code. It's multiplied by 0.97 in HSE06 and 0.83 in PBEsol, as fitted to their distant force constants.", "Its third- and fourth-order constants were fitted to the forces in small, randomly shaken supercells, in r²SCAN and in PBEsol. HSE06 has no fit of its own. It takes r²SCAN's, with the third order multiplied by 1.06, the ratio of the two methods' cubic forces in one shaken supercell.", "The conductivity is the lattice's alone, with three-phonon, four-phonon and natural isotope scattering, and is a mean over directions unless one is named. Relaxation times were summed over a mesh of 29,791 wavevectors, except in the three lowest branches, which our own script summed over 6,000 distinct ones that crowd towards Γ. There the three- and four-phonon rates are interpolated, with the three-phonon ones near Γ calculated on meshes two and four times as fine. For longer waves than were calculated, both are taken to fall as the square of the frequency. What the full solution of the Boltzmann equation adds to the relaxation times' result was taken from a mesh of 9,261 wavevectors, and the tunnelling between branches was added."], "known_error": "This method missed our pass mark against measurements at 300 K. For 11 impurities that give few free carriers, r²SCAN's added thermal resistivity is typically off by a factor of 1.6, either way, where the mark was 1.5. The worst three are off by 2.5 to 3, and the conductivity itself typically by 22%. Of 21 pairs of their samples that differ clearly, 15 are in the right order. A twelfth impurity gave no result. No interstitial is in that check. It's much worse for dopants that give free carriers. For five in Si, 3C-SiC and GaN, the measured added resistivity is typically four times r²SCAN's, and can be far more, probably because the carriers' own scattering is left out. So these values aren't those of a crystal with that many free carriers. The change in the force constants is cut off beyond the nearest atoms, in every method alike. Against r²SCAN's own forces for a frozen sound wave, on ten dopants, that put the bonds' part of the scattering off by about 10% in the middle of the acoustic band, and by a typical factor of 1.5 (2.7 at worst) at the lowest frequencies tested, either way. Against published calculations of 12 defects, r²SCAN's added resistivity is within 40% for nine. For three shallow dopants it's about two to four times smaller than theirs, which we haven't explained."}, "results": {"r²SCAN": {"mean_conductivity_at_300_K_without_free_carriers_W_per_m_K": {"pure": 788, "1e17 per cm³": 783, "1e18 per cm³": 743, "1e19 per cm³": 540, "1e20 per cm³": 208, "1e21 per cm³": 61.5}, "defects_per_cm3_that_lower_it_by": {"a tenth": 2e+18, "half": 2.6e+19}, "with_1e20_defects_per_cm3": {"fall_at_300_K_percent": 74, "added_thermal_resistivity_at_300_K_m_K_per_kW": 3.5, "conductivity_at_300_K_with_part_of_the_scattering_W_per_m_K": {"the change of the bonds alone, as if the guest had no mass": 256}, "other_conductivities_W_per_m_K": {"at 200 K": {"pure": 1530, "with_defects": 310}, "at 400 K": {"pure": 588, "with_defects": 190}, "at 600 K": {"pure": 414, "with_defects": 173}, "with boundaries that limit free paths to 20 nm, at 300 K": {"pure": 67.5, "with_defects": 46.7}, "with boundaries that limit free paths to 100 nm, at 300 K": {"pure": 216, "with_defects": 92.1}, "with boundaries that limit free paths to 1000 nm, at 300 K": {"pure": 535, "with_defects": 137}}, "below_which_half_of_the_heat_is_carried_by_relaxation_times_at_300_K": {"frequency_THz": {"pure": 11}, "free_path_nm": {"pure": 270}}, "mean_scattering_rates_of_phonons_at_300_K_per_ns": {"3 THz": {"by_the_defects": 3.1, "by_their_bonds_alone": 0.77, "in_the_pure_crystal": 5.4}, "4 THz": {"by_the_defects": 370, "by_their_bonds_alone": 3.0, "in_the_pure_crystal": 9.0}, "6 THz": {"by_the_defects": 40, "by_their_bonds_alone": 86, "in_the_pure_crystal": 19}, "8 THz": {"by_the_defects": 280, "by_their_bonds_alone": 100, "in_the_pure_crystal": 27}, "12 THz": {"by_the_defects": 260, "by_their_bonds_alone": 210, "in_the_pure_crystal": 39}, "16 THz": {"by_the_defects": 220, "by_their_bonds_alone": 220, "in_the_pure_crystal": 69}}}, "lowest_resonance": {"frequency_THz": 4.0}, "the_guest's_neighbours": [{"to": "1 N", "distance_Å": 1.71, "stretching_constant_eV_per_Å2": 35.6}, {"to": "2 B", "distance_Å": 1.82, "stretching_constant_eV_per_Å2": 19.1}, {"to": "1 B", "distance_Å": 1.84, "stretching_constant_eV_per_Å2": 14.9}, {"to": "2 N", "distance_Å": 1.87, "stretching_constant_eV_per_Å2": 17.3}, {"to": "1 N", "distance_Å": 1.95, "stretching_constant_eV_per_Å2": 13.3}], "principal_stiffnesses_against_moving_that_atom_alone_eV_per_Å2": {"Fe": [30.6, 36.3, 74.5]}}, "HSE06": {"mean_conductivity_at_300_K_without_free_carriers_W_per_m_K": {"pure": 879, "1e17 per cm³": 873, "1e18 per cm³": 827, "1e19 per cm³": 594, "1e20 per cm³": 227, "1e21 per cm³": 68.7}, "defects_per_cm3_that_lower_it_by": {"a tenth": 1.9e+18, "half": 2.5e+19}, "with_1e20_defects_per_cm3": {"fall_at_300_K_percent": 74, "added_thermal_resistivity_at_300_K_m_K_per_kW": 3.3, "conductivity_at_300_K_with_part_of_the_scattering_W_per_m_K": {"the change of the bonds alone, as if the guest had no mass": 283}, "other_conductivities_W_per_m_K": {"at 200 K": {"pure": 1720, "with_defects": 342}, "at 400 K": {"pure": 651, "with_defects": 207}, "at 600 K": {"pure": 460, "with_defects": 189}, "with boundaries that limit free paths to 20 nm, at 300 K": {"pure": 69.4, "with_defects": 48.3}, "with boundaries that limit free paths to 100 nm, at 300 K": {"pure": 226, "with_defects": 96.4}, "with boundaries that limit free paths to 1000 nm, at 300 K": {"pure": 579, "with_defects": 145}}, "below_which_half_of_the_heat_is_carried_by_relaxation_times_at_300_K": {"frequency_THz": {"pure": 11}, "free_path_nm": {"pure": 310}}, "mean_scattering_rates_of_phonons_at_300_K_per_ns": {"3 THz": {"by_the_defects": 3.0, "by_their_bonds_alone": 0.7, "in_the_pure_crystal": 4.7}, "4 THz": {"by_the_defects": 350, "by_their_bonds_alone": 2.7, "in_the_pure_crystal": 8.4}, "6 THz": {"by_the_defects": 40, "by_their_bonds_alone": 58, "in_the_pure_crystal": 16}, "8 THz": {"by_the_defects": 280, "by_their_bonds_alone": 110, "in_the_pure_crystal": 23}, "12 THz": {"by_the_defects": 250, "by_their_bonds_alone": 210, "in_the_pure_crystal": 35}, "16 THz": {"by_the_defects": 220, "by_their_bonds_alone": 210, "in_the_pure_crystal": 65}}}, "lowest_resonance": {"frequency_THz": 3.9}, "the_guest's_neighbours": [{"to": "1 N", "distance_Å": 1.69, "stretching_constant_eV_per_Å2": 38.0}, {"to": "2 B", "distance_Å": 1.81, "stretching_constant_eV_per_Å2": 20.0}, {"to": "1 B", "distance_Å": 1.83, "stretching_constant_eV_per_Å2": 14.9}, {"to": "2 N", "distance_Å": 1.85, "stretching_constant_eV_per_Å2": 19.5}, {"to": "1 N", "distance_Å": 1.92, "stretching_constant_eV_per_Å2": 15.4}], "principal_stiffnesses_against_moving_that_atom_alone_eV_per_Å2": {"Fe": [31.2, 37.6, 76.4]}}, "PBEsol": {"mean_conductivity_at_300_K_without_free_carriers_W_per_m_K": {"pure": 844, "1e17 per cm³": 837, "1e18 per cm³": 789, "1e19 per cm³": 553, "1e20 per cm³": 200, "1e21 per cm³": 57.4}, "defects_per_cm3_that_lower_it_by": {"a tenth": 1.7e+18, "half": 2.2e+19}, "with_1e20_defects_per_cm3": {"fall_at_300_K_percent": 76, "added_thermal_resistivity_at_300_K_m_K_per_kW": 3.8, "conductivity_at_300_K_with_part_of_the_scattering_W_per_m_K": {"the change of the bonds alone, as if the guest had no mass": 235}, "other_conductivities_W_per_m_K": {"at 200 K": {"pure": 1640, "with_defects": 281}, "at 400 K": {"pure": 626, "with_defects": 189}, "at 600 K": {"pure": 436, "with_defects": 176}, "with boundaries that limit free paths to 20 nm, at 300 K": {"pure": 69.5, "with_defects": 48.2}, "with boundaries that limit free paths to 100 nm, at 300 K": {"pure": 225, "with_defects": 94.4}, "with boundaries that limit free paths to 1000 nm, at 300 K": {"pure": 566, "with_defects": 133}}, "below_which_half_of_the_heat_is_carried_by_relaxation_times_at_300_K": {"frequency_THz": {"pure": 11}, "free_path_nm": {"pure": 290}}, "mean_scattering_rates_of_phonons_at_300_K_per_ns": {"3 THz": {"by_the_defects": 13, "by_their_bonds_alone": 1.9, "in_the_pure_crystal": 5.2}, "4 THz": {"by_the_defects": 86, "by_their_bonds_alone": 9.2, "in_the_pure_crystal": 9.2}, "6 THz": {"by_the_defects": 340, "by_their_bonds_alone": 310, "in_the_pure_crystal": 17}, "8 THz": {"by_the_defects": 250, "by_their_bonds_alone": 240, "in_the_pure_crystal": 23}, "12 THz": {"by_the_defects": 250, "by_their_bonds_alone": 220, "in_the_pure_crystal": 37}, "16 THz": {"by_the_defects": 210, "by_their_bonds_alone": 210, "in_the_pure_crystal": 69}}}, "lowest_resonance": {"frequency_THz": 3.6}, "the_guest's_neighbours": [{"to": "1 N", "distance_Å": 1.71, "stretching_constant_eV_per_Å2": 32.0}, {"to": "2 B", "distance_Å": 1.83, "stretching_constant_eV_per_Å2": 18.6}, {"to": "2 N", "distance_Å": 1.83, "stretching_constant_eV_per_Å2": 18.1}, {"to": "1 B", "distance_Å": 1.85, "stretching_constant_eV_per_Å2": 13.8}, {"to": "1 N", "distance_Å": 1.92, "stretching_constant_eV_per_Å2": 14.9}, {"to": "1 B", "distance_Å": 2.05, "stretching_constant_eV_per_Å2": 6.9}], "principal_stiffnesses_against_moving_that_atom_alone_eV_per_Å2": {"Fe": [29.7, 36.5, 59.9]}}}, "agreement": "At 300 K, 1e20 of these defects per cm³ lower the mean conductivity by 74% in r²SCAN, 74% in HSE06 and 76% in PBEsol. So the methods agree closely on the added resistivity, whose largest value is 1.17 times the smallest. The lowest resonance is at 4.0 THz in r²SCAN, 3.9 THz in HSE06 and 3.6 THz in PBEsol.", "structure": {"host": {"cell_in_Å": {"r²SCAN": {"a": 3.613}, "HSE06": {"a": 3.597}, "PBEsol": {"a": 3.607}}, "sites_in_r²SCAN": [["B", "4a", 0.0, 0.0, 0.0], ["N", "4c", 0.25, 0.25, 0.25]], "starting_structure": "a measured one from the Crystallography Open Database"}, "the_guest's_place_in_r²SCAN_as_fractions_of_the_cell": [0.937, 0.03, 0.563], "nearby_atoms_in_r²SCAN_in_Å_from_the_guest_with_x_along_a_and_y_in_the_plane_of_a_and_b": [["Fe", 0.0, 0.0, 0.0], ["N", -1.04, 0.87, 1.04], ["B", -0.02, 0.09, 1.82], ["B", -1.82, 0.09, 0.02], ["B", 0.36, 1.77, -0.36], ["N", 1.33, -1.21, 0.51], ["N", -0.51, -1.21, -1.33], ["N", 1.26, 0.8, -1.26], ["B", 0.32, -2.04, -0.32], ["B", 2.13, -0.17, -0.27], ["B", 0.27, -0.17, -2.13]]}, "notes": {"on all the methods": ["These values are for this defect alone, spread at random, with no clusters or precipitates. The higher concentrations may be far more than the crystal can dissolve.", "A charged defect comes with free carriers or with other defects that balance its charge, and their own scattering is left out, as is any heat that carriers conduct. For a shallow dopant, the free carriers can scatter more than the dopant does.", "The charge's pull on the ions is included only within the supercell. In 16 tests in r²SCAN, carrying it on to 11 Å by Coulomb's law typically raised the added resistivity by about 10% (from −4 to +21%), so it's probably a little low here, unless other charges screen that pull. The rates at the lowest frequencies typically rose by half, and at most nearly threefold, while some others fell. In 56 more tests it moved the lowest resonance by over 10% in about a tenth, and at most by a factor of two.", "Scattering by the defect's spin, or by its hopping between equivalent distortions, is left out.", "Spin–orbit coupling is left out.", "In r²SCAN, the added resistivity at 1e20 per cm³ changes by 2.3% without the finest mesh of wavevectors, by relaxation times.", "In the small supercell, one k-point leaves a force of up to 0.16 eV/Å in r²SCAN on the structure that was relaxed with several. So the defect feels its periodic images strongly there, and the other methods' differences from r²SCAN are less sure.", "The pure crystal's own force constants and scattering rates were calculated once beforehand, in 86 core-hours, which the runs below leave out.", "VASP prints its BRMIX warning once in a charged cell's first, rough run, since that starts from neutral atoms' density. That one is harmless."], "on PBEsol": ["Its highest filled level lies only 0.30 eV below the lowest empty one of that spin. The force constants are sensitive to that gap, and phonons may also scatter by exciting the electrons, which is left out."]}, "run_times": ["r²SCAN relaxation in VASP, 3 runs (65 to 217 atoms): 962 to 1,937 s each on 32 vCPUs (AMD EPYC, Intel Xeon).", "r²SCAN relaxation in VASP (65 atoms): 56 s on 16 vCPUs (AMD EPYC).", "r²SCAN force constants in VASP (65 atoms): 4,106 s on 16 vCPUs (Intel Xeon).", "the change in the force constants, and the supercell's stability, 4 runs: 2 to 3 s each on 4 vCPUs (AMD EPYC, Intel Xeon).", "r²SCAN force constants in VASP, 11 runs (217 atoms): 1,112 to 3,003 s each on 32 vCPUs (AMD EPYC, Intel Xeon).", "the T-matrix, and the Boltzmann equation in phono3py, 3 runs: 234 to 303 s each on 16 vCPUs (AMD EPYC, Intel Xeon).", "the scattering's phase shifts, for any resonances, 3 runs: 55 to 65 s each on 16 vCPUs (AMD EPYC).", "HSE06 relaxation in VASP (65 atoms): 257 s on 16 vCPUs (Intel Xeon).", "HSE06 single point, with the orbitals' phases, in VASP (65 atoms): 166 s on 16 vCPUs (Intel Xeon).", "HSE06 force constants in VASP, 2 runs (65 atoms): 5,814 to 12,677 s each on 16 vCPUs (AMD EPYC).", "PBEsol relaxation in VASP (65 atoms): 114 s on 16 vCPUs (Intel Xeon).", "PBEsol force constants in VASP (65 atoms): 1,385 s on 16 vCPUs (Intel Xeon)."]}